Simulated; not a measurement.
{"formula": "C6H2O2Br4", "space_group": "P2_1/c", "property": "effective masses", "method": {"name": "r²SCAN+rVV10 without spin–orbit coupling or phonons, as the bare bands' conductivity masses, averaged over each edge's carriers at 300 K", "program": "The DFT code and BoltzTraP2 26.3.1"}, "notes": ["A carrier's mass is the harmonic mean over directions.", "The distance to the next band is the least at one k-point, among the states within 0.1 eV of the edge.", "Coordinates of k are in the reciprocal axes of the conventional cell.", "The remaining notes are on the crystal's structure and ground state.", "In a crystal of molecules, the gap in r²SCAN+rVV10 was typically 35 to 45% narrower than by G₀W₀ in our tests."], "caution": "Some of these results are doubtful; see the notes after them.", "structure": {"cell": {"a": 8.774, "b": 4.702, "c": 13.445, "beta": 126.94}, "sites": [["C", "4e", 0.067, 0.1877, 0.0978], ["C", "4e", 0.1281, 0.6511, 0.4926], ["C", "4e", 0.1984, 0.0364, 0.0918], ["H", "4e", 0.4231, 0.2224, 0.2318], ["O", "4e", 0.3887, 0.0572, 0.1781], ["Br", "4e", 0.1636, 0.0644, 0.7334], ["Br", "4e", 0.3062, 0.6423, 0.9863]], "relaxed_in": "r²SCAN+rVV10", "starting_structure": "a measured one from the Crystallography Open Database"}, "values": {"electron_mass_mₑ": 0.97, "electron_masses_by_direction_mₑ": {"at 5° from a": 0.59, "along b": 1.3, "at 5° from the normal to the ab plane": 1.7}, "electron_density_of_states_mass_mₑ": 0.96, "effective_density_of_conduction_states_at_300_K_per_cm3": 2.4e+19, "conduction_bottom_at": "Γ", "distance_to_the_next_conduction_band_eV": 0.08, "hole_mass_mₑ": 5.1, "hole_masses_by_direction_mₑ": {"along b": 2.2, "at 2° from a": 8.9, "at 2° from the normal to the ab plane": 33}, "hole_density_of_states_mass_mₑ": 7.4, "effective_density_of_valence_states_at_300_K_per_cm3": 5.1e+20, "valence_top_at": "zone-boundary point k = (0.5, 0.5, 0)", "distance_to_the_next_valence_band_eV": 0.0}, "ground_state": {"method": "r²SCAN+rVV10", "program": "dft", "energy_above_hull_meV_per_atom": 221, "magnetic_order": "none"}, "notes_on_the_results": {"notes": ["Two bands meet at the valence top, to within 5 meV."], "on_the_method": {"known_error": "We have no test on crystals of molecules or on bands as narrow as its holes', whose masses depend strongly on the functional, and whose real carriers often hop as small polarons."}}, "run_times": {"this_property": ["r²SCAN+rVV10 single point with band energies, 6 runs (28 atoms, 24 k-points): from 9 s (bands at 39 k-points) to 24 s (bands at 320 k-points) on 16 vCPUs (AMD EPYC), summing to 1.8 min.", "BoltzTraP2, band interpolation and Boltzmann transport (28 atoms, 6 bands, 631 irreducible k-points): 15 s on 4 vCPUs (Intel Xeon).", "Together these used 30 vCPU-minutes."]}}